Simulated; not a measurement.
{"formula": "Lu2Ru2O7", "space_group": "Fd-3m", "property": "surface energy and band edges", "of": {"face": "(1 1 1)", "terminations": ["3 O, with O at 0.21 Å beneath it as cut", "3 O, with LuRu3 at 0.52 Å beneath it as cut"]}, "method": {"name": "r²SCAN on a slab", "program": "dft"}, "notes": ["The cut breaks 9.1 Lu–O (2.18 to 2.42 Å) and 6.9 Ru–O (1.98 to 2.00 Å) bonds per nm², for the two new faces together.", "The slab's two sides differ, so its energy and stress are their means, and any pair of numbers is in the order of the terminations.", "The slab is bare and stoichiometric. A learned potential (PET-OMat) chose its cut.", "The remaining notes are on the crystal's structure and ground state.", "r²SCAN can choose the wrong magnetic order, or give one to a crystal that really has none."], "caution": "Some of these results are doubtful; see the notes after them.", "structure": {"origin_choice": 2, "cell": {"a": 10.051}, "sites": [["Lu", "16c", 0, 0, 0], ["Ru", "16d", 0.5, 0.5, 0.5], ["O", "8a", 0.125, 0.125, 0.125], ["O", "48f", 0.4111, 0.125, 0.125]], "relaxed_in": "r²SCAN", "starting_structure": "a calculated one from the Materials Project", "slab": {"atoms": 132, "thickness_A": 17.4, "surface_cell": {"a": 7.11, "b": 12.31, "gamma": 90.0}}}, "values": {"mean_surface_energy_J_per_m2": null, "ionisation_energy_eV": null, "electron_affinity_eV": null}, "ground_state": {"method": "r²SCAN", "program": "dft", "energy_above_hull_meV_per_atom": 0, "magnetic_order": "antiferromagnetic", "kind_of_order_is_decided_in_this_method": false}, "notes_on_the_results": {"notes": ["As cut, the slab seems to have an electric field inside, from a polar cut or from charge that passes between its sides, and it wasn't relaxed. Another termination of this face needn't have one. Such a field tilts a slab's levels, and makes its energy depend on its thickness. So its figures are unreliable, and none is given as a value.", "The remaining notes are on the crystal's structure and ground state.", "The magnetic order is undecided, since the states that were compared may fill their orbitals differently.", "In its magnetic order, a distortion shifts atoms by up to 0.02 Å, which is averaged out in the structure that is given.", "Without a U, the gap in r²SCAN of a compound with moments on an open d shell can be several times too narrow.", "The ground state leaves out spin–orbit coupling, which is strong on Ru, and can change or remove the moments, and with them the order and any gap."], "on_the_method": {"known_error": "None applies, since it gives no value."}}, "run_times": {"this_property": ["The learned potential PET-OMat, first guess at the structure, which DFT may not use (44 atoms): 7 s on 4 vCPUs (Intel Xeon).", "The learned potential PET-OMat, screening and relaxations of candidate slabs, 6 runs: from 10 s (at most 96 atoms) to 12 min (at most 177 atoms, 4 faces) on 16 vCPUs, summing to 24 min.", "r²SCAN single point, 12 runs (spin-polarised): from 97 s (44 atoms, 4×4×4 k-mesh) to 2.1 h (132 atoms, 12 k-points, cell with vacuum) on 16 vCPUs (AMD EPYC), summing to 4.6 h.", "r²SCAN single point, 7 runs (spin-polarised): from 13 min (44 atoms, 480 k-points) to 8.0 h (264 atoms, 6 k-points, cell with vacuum) on 32 vCPUs, summing to 15 h.", "r²SCAN relaxation in a fixed cell, 5 runs (spin-polarised, cell with vacuum): from 1.8 h (88 atoms, 12 k-points, 11 steps) to 8.0 h (132 atoms, 12 k-points, 11 steps) on 16 vCPUs (AMD EPYC), summing to 18 h.", "r²SCAN relaxation in a fixed cell, 2 runs (132 atoms, spin-polarised, cell with vacuum): 1.8 h (16 k-points, 7 steps) and 8.5 h (24 k-points, 11 steps) on 32 vCPUs (AMD EPYC).", "r²SCAN single point with band energies, 2 runs (132 atoms, spin-polarised, cell with vacuum): 72 min (16 k-points, bands at 20 k-points) and 1.9 h (48 k-points, bands at 14 k-points) on 32 vCPUs.", "r²SCAN single point with band energies (44 atoms, 18 k-points, bands at 1 k-point, spin-polarised): 1.9 min on 4 vCPUs (AMD EPYC).", "r²SCAN single point with band energies, 2 runs (spin-polarised): 61 s (44 atoms, 32 k-points, bands at 1 k-point) and 98 min (132 atoms, 12 k-points, bands at 14 k-points, cell with vacuum) on 16 vCPUs (AMD EPYC).", "HSE06 single point with band energies (44 atoms, 18 k-points, bands at 1 k-point, spin-polarised): 8.4 min on 32 vCPUs (Intel Xeon).", "HSE06 single point, unfinished, 3 runs (88 atoms, spin-polarised, cell with vacuum): from 20 h (6 k-points) to 20 h (9 k-points) on 32 vCPUs (AMD EPYC), summing to 60 h.", "r²SCAN single point, out of memory, 2 runs (264 atoms, 20 k-points, spin-polarised, cell with vacuum): 11 to 12 s each on 16 vCPUs (AMD EPYC).", "r²SCAN single point, out of memory (264 atoms, 6 k-points, spin-polarised, cell with vacuum): 3 s on 32 vCPUs (AMD EPYC).", "r²SCAN single point, with its SCF unconverged (264 atoms, 6 k-points, spin-polarised, cell with vacuum): 4.6 h on 32 vCPUs (Intel Xeon).", "Together these used 3371 vCPU-hours.", "These runs were for 6 cuts of its faces together."]}}